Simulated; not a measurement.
{"formula": "CaAu4Zn2Sn", "space_group": "R-3m", "property": "orbital make-up of the electronic states", "method": {"name": "r²SCAN, with Löwdin's projections of the states", "program": "our DFT code", "known_error": "In our tests on 61 crystals, our DFT code and VASP agreed within 0.05 eV on a centre and 1 point on a share nine times in ten, but another choice of orbitals often changes a share by 10 to 60% of itself, and typically moves a centre by 0.1 eV, or by 0.3 for an early metal's d and 0.7 for a metal's p."}, "notes": ["Our DFT code projects the states on free atoms' orbitals, made orthogonal by Löwdin's method, and our own script averages over energy, so counts and shares are approximate.", "A shell's centre is the mean energy of the middle 80% of its filled states, over all its element's atoms, and its marks are the means around their 10% and 90% points. Its count includes its share of the bonds, so a formally empty shell has one too.", "In our tests against measurement (in arXiv:1505.05245 and arXiv:2007.11150), r²SCAN put the d states of Zn and Cd 1.6 to 3.2 eV too high.", "Energies are from the Fermi level, and states are counted down to −12 eV, or −17 for Zn 3d, Sn 5s and Sn 5p. A shell may have gaps between its marks, so its centre is a mean and needn't be a level. Weight in a distant band can pull a mark far out, and the centre too.", "Densities of states are of both spins, and are converged to about 5%, except beside narrow peaks and in dips. Those at the Fermi level are averaged over about 0.1 eV, so beside a steep edge they take in its tail.", "The empty d shell of Ca is projected on for the shares, and not for the counts.", "The d shell of Ca is wide enough to take in part of the neighbours' states, so its weight at the Fermi level can be too high.", "These states are calculated without spin–orbit coupling, which would split Au 5d and Sn 5p."], "caution": "Some of these results are doubtful; see the notes after them.", "values": {"filled_shells": {"Au 5d": {"electrons_per_atom": 9.8, "centre_eV": -4.67, "lower_mark_eV": -6.2, "upper_mark_eV": -3.5}, "Zn 3d": {"electrons_per_atom": 10.0, "centre_eV": -7.56, "lower_mark_eV": -7.8, "upper_mark_eV": -6.5}, "Sn 5s": {"electrons_per_atom": 1.8, "centre_eV": -6.91, "lower_mark_eV": -9.5, "upper_mark_eV": -1.6}, "Sn 5p": {"electrons_per_atom": 2.9, "centre_eV": -3.15, "lower_mark_eV": -6.9, "upper_mark_eV": -0.3}}, "states_at_the_fermi_level_per_eV_per_atom": 0.39, "mean_states_per_eV_per_atom_in_ranges_from_the_fermi_level": {"−1.5 to 0 eV": 0.35, "−0.3 to 0 eV": 0.37, "0 to 0.3 eV": 0.35, "0 to 1.5 eV": 0.29}, "shares_at_the_fermi_level_percent": {"Sn 5p": 29, "Ca 3d": 14, "Au 5d": 10, "Sn 5s": 2, "Zn 3d": 1, "the rest": 44}, "states_at_the_fermi_level_per_eV_per_atom_of_its_element": {"Ca 3d": 0.43, "Au 5d": 0.076, "Zn 3d": 0.009, "Sn 5s": 0.075, "Sn 5p": 0.9}}, "structure": {"cell": {"a": 4.368, "c": 29.508}, "sites": [["Ca", "3a", 0, 0, 0], ["Au", "6c", 0, 0, 0.1158], ["Au", "6c", 0, 0, 0.3953], ["Zn", "6c", 0, 0, 0.2554], ["Sn", "3b", 0, 0, 0.5]], "relaxed_in": "r²SCAN", "starting_structure": "a calculated one from the Alexandria database"}, "ground_state": {"method": "r²SCAN", "program": "our DFT code", "energy_above_hull_meV_per_atom": 93, "magnetic_order": "none"}, "notes_on_the_results": {"notes": ["Within 1.5 eV of the Fermi level the density of states, per eV and atom and averaged over about 0.1 eV, is highest (0.45) at −0.50 eV. Within 1.5 eV of the Fermi level it is lowest (0.26) at +0.75 eV.", "The rest of the states lies in shells that aren't named, such as most elements' outer s, or in no orbital, as between the atoms. At the Fermi level it is so large that the named shells are a poor description. Most metals' empty p shells aren't projected on, so their neighbours' counts and shares take in part of that weight."]}, "run_times": {"this_property": ["Our DFT code, r²SCAN single point with density of states, 2 runs (8 atoms, 10×10×10 k-mesh, 18×18×18 k-mesh for the density of states): 27 to 42 s each on 16 vCPUs (AMD EPYC).", "Of these, the runs added for the analysis of the shells (methods run: r²SCAN) used 7.2 vCPU-minutes.", "Of these, the runs added for the analysis of the Fermi level (methods run: r²SCAN) used 11 vCPU-minutes.", "A calculation may also rest on runs that weren't added for it."]}}